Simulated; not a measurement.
{"material": "amorphous Zn₂₈In₂₅Sn₂₅Hf₂₂ oxide", "family": "amorphous oxide semiconductors", "design": {"base": "Sn", "second": "Hf", "second_percent": 22, "third": "Zn", "third_percent": 28, "fourth": "In", "fourth_percent": 25}, "nominal_atomic_percent": {"Hf": 8.48, "In": 9.63, "O": 61.46, "Sn": 9.63, "Zn": 10.79}, "method": "One cell of this glass, which learned potentials quenched from the melt and DFT then relaxed. One cell's values scatter about the glass's. Springs kept the hot anions from pairing. So fast a quench leaves more disorder than a real glass has, and the composition may really crystallise or unmix. VASP then calculated the cells in r²SCAN+rVV10 at one k-point, without spin. A cell counts as relaxed if no force is over 0.15 eV/Å. A learned potential proposes how the ions follow a strain or a field, and directions in which it slides are pinned. That can leave one cell's modulus a fifth too high. The moduli are Voigt's averages, an upper bound. Neighbours are counted within 1.32 times the cation's usual distance to its three nearest anions, and their means are over the cations. The mean bond length averages each kind of bond's median. The formation energy is from the elements' crystals and molecules, whose runs had their own cutoff and k-meshes, with no correction. The electrons' responses are plain r²SCAN's. ε∞ is from our DFT code, by perturbation theory on a 3×3×3 mesh, with the cells as VASP had relaxed them. The ions' part of κ is VASP's, with Born charges from a finite field at one k-point. The spectrum is VASP's, of independent electrons on a 3×3×3 mesh, with the empty bands raised by HSE06's shift. Tauc's line is fitted where α is 30,000 to 200,000 per cm, and no gap is given where it ends well below the cells' lowest transitions. The index is at 633 nm, from our DFT code's ε∞, with that spectrum's dispersion.", "check_against_measurements": {"summary": "Against measurements on dense films and bulk glasses of oxides and oxynitrides, this method's mean error, and its root-mean-square error in a change, were: density 1% low and 5% (45 cases); Young's modulus 18% low and 21% (29 cases); index 1% high and 3% (34 cases); dielectric constant κ 3% low and 37% (76 cases); Tauc gap 13% low and 23% (31 cases, and 1 with no value). Over amorphous materials of all sorts, they were 1% high and 2% for 50 bond lengths, and 1% high and 13% for 53 coordination numbers. No formation energy or thermal conductivity was compared. Those cases had ε∞ from VASP's finite field at one k-point, so the index and κ with our DFT code's ε∞ haven't been compared with measurements.", "properties": {"density": {"bar": "met", "least_change_taken_as_resolved": "12%"}, "Young's modulus": {"bar": "missed, with an error in a change of 21% (23% among films), against a bar of 11% and 64% for predicting no change", "least_change_taken_as_resolved": "26%"}, "refractive index": {"bar": "missed, with an error in a change of 4.1% among films, against a bar of 3.5% and 19% for predicting no change", "least_change_taken_as_resolved": "7%"}, "dielectric constant κ": {"bar": "missed, with an error in a change of 37% (45% among films), against a bar of 15% and 90% for predicting no change", "least_change_taken_as_resolved": "57%"}, "mean bond length": {"bar": "missed, with an error in a change of 2.7% among films, against a bar of 2% and 22% for predicting no change", "least_change_taken_as_resolved": "4%"}, "mean coordination number": {"bar": "missed, with an error in a change of 13% (15% among films), against a bar of 10% and 69% for predicting no change", "least_change_taken_as_resolved": "17%"}}}, "atoms_in_the_cell": {"Hf": 9, "In": 10, "O": 62, "Sn": 9, "Zn": 11}, "density_g_per_cm3": 7.148, "youngs_modulus_gpa": 99.935, "mean_coordination": 5.359, "mean_bond_length_angstrom": 2.075, "formation_energy_ev_per_atom": -2.227, "static_dielectric_constant": 16.515, "refractive_index": 2.095, "bulk_modulus_gpa": 99.567, "shear_modulus_gpa": 37.493, "electronic_dielectric_constant": 4.223, "hse06_gap_between_levels_at_gamma_ev": 2.965, "failures": [], "structure_from_the_learned_potential": {"cubic_cell_side_angstrom": 10.899, "positions_angstrom": {"Hf": [[6.715, 6.237, 1.899], [0.14, 4.126, 2.787], [9.895, 10.166, 1.977], [0.42, 9.332, 9.566], [4.355, 8.465, 3.614], [7.257, 1.717, 7.241], [9.008, 1.473, 10.127], [2.129, 2.938, 5.805], [3.129, 4.272, 0.613]], "In": [[3.722, 1.954, 9.131], [5.665, 10.334, 9.08], [1.282, 1.358, 0.708], [4.96, 4.21, 7.15], [8.239, 2.683, 2.443], [0.293, 5.669, 5.899], [3.366, 5.36, 3.636], [10.015, 0.897, 4.734], [5.238, 2.822, 4.184], [7.544, 8.574, 4.24]], "O": [[3.047, 3.189, 7.59], [8.126, 3.416, 9.728], [8.339, 0.472, 2.916], [9.811, 5.189, 4.326], [2.025, 2.659, 10.128], [7.343, 1.761, 0.673], [7.653, 6.488, 3.709], [4.427, 6.251, 7.975], [0.652, 3.975, 7.002], [6.33, 5.556, 6.215], [3.33, 7.114, 4.913], [8.546, 6.815, 0.982], [3.94, 4.196, 5.291], [10.898, 9.095, 0.673], [9.187, 8.688, 3.052], [8.143, 9.926, 0.528], [10.071, 2.6, 3.632], [10.397, 2.471, 8.974], [6.197, 10.84, 6.879], [5.662, 2.326, 6.173], [4.483, 2.602, 0.123], [7.413, 0.787, 9.043], [0.692, 9.184, 7.422], [7.246, 3.527, 4.094], [5.05, 6.664, 3.0], [6.817, 8.58, 8.808], [5.695, 2.979, 8.704], [5.115, 10.631, 0.266], [8.92, 0.989, 6.437], [3.131, 8.624, 1.989], [6.237, 7.622, 0.412], [6.087, 9.305, 2.844], [4.149, 3.679, 2.524], [7.374, 6.09, 9.373], [5.638, 1.223, 2.871], [2.737, 5.842, 1.709], [9.237, 6.117, 6.835], [1.907, 7.971, 10.288], [0.827, 1.372, 6.026], [1.499, 4.375, 4.426], [2.722, 0.454, 1.9], [9.69, 8.091, 9.202], [4.974, 5.181, 10.66], [1.577, 3.276, 1.662], [10.122, 10.889, 9.173], [1.735, 6.714, 7.124], [1.968, 10.689, 10.24], [10.328, 5.236, 9.475], [3.344, 1.513, 4.877], [10.171, 1.045, 0.847], [0.147, 6.105, 1.985], [9.644, 3.816, 1.356], [8.59, 8.926, 5.978], [3.945, 0.224, 8.162], [0.322, 10.741, 3.419], [2.991, 9.647, 4.911], [5.707, 8.479, 5.364], [2.214, 5.157, 9.863], [8.132, 3.678, 6.899], [0.338, 7.532, 4.894], [4.275, 8.57, 9.558], [6.897, 4.332, 1.459]], "Sn": [[8.651, 4.906, 8.406], [7.983, 5.027, 5.222], [1.822, 8.338, 5.922], [6.305, 3.492, 10.625], [0.909, 3.915, 8.964], [5.477, 6.891, 9.578], [3.331, 9.506, 0.226], [8.108, 8.111, 10.417], [6.678, 10.882, 1.681]], "Zn": [[2.216, 0.204, 3.811], [4.122, 1.725, 1.84], [2.54, 6.79, 8.847], [10.015, 7.022, 3.351], [6.981, 9.109, 6.903], [4.937, 6.89, 6.133], [9.82, 5.496, 0.449], [4.409, 0.546, 6.256], [1.502, 7.256, 1.177], [10.634, 1.027, 7.584], [9.785, 8.111, 7.19]]}}, "structure_relaxed_by_dft": {"cubic_cell_side_angstrom": 10.874, "positions_angstrom": {"Hf": [[6.661, 6.21, 1.872], [0.135, 4.092, 2.767], [9.894, 10.119, 1.982], [0.448, 9.306, 9.521], [4.344, 8.475, 3.609], [7.214, 1.758, 7.258], [8.997, 1.472, 10.135], [2.094, 2.929, 5.793], [3.128, 4.287, 0.613]], "In": [[3.708, 1.932, 9.122], [5.66, 10.316, 9.054], [1.281, 1.36, 0.706], [4.912, 4.215, 7.142], [8.22, 2.66, 2.455], [0.285, 5.667, 5.858], [3.341, 5.368, 3.63], [9.946, 0.857, 4.74], [5.213, 2.823, 4.194], [7.525, 8.524, 4.223]], "O": [[2.979, 3.179, 7.602], [8.1, 3.389, 9.667], [8.323, 0.44, 2.926], [9.779, 5.163, 4.294], [2.033, 2.67, 10.129], [7.329, 1.747, 0.674], [7.602, 6.444, 3.68], [4.423, 6.241, 7.963], [0.61, 3.972, 6.966], [6.289, 5.531, 6.169], [3.327, 7.125, 4.911], [8.502, 6.758, 0.958], [3.887, 4.195, 5.296], [0.017, 9.014, 0.682], [9.133, 8.628, 3.004], [8.142, 9.923, 0.524], [10.059, 2.563, 3.634], [10.398, 2.463, 8.983], [6.168, 10.844, 6.875], [5.618, 2.337, 6.182], [4.472, 2.608, 0.136], [7.402, 0.784, 9.037], [0.702, 9.176, 7.398], [7.227, 3.489, 4.103], [5.017, 6.667, 2.995], [6.838, 8.572, 8.783], [5.668, 2.976, 8.692], [5.105, 10.618, 0.262], [8.885, 1.013, 6.466], [3.121, 8.621, 1.992], [6.224, 7.644, 0.412], [6.067, 9.282, 2.828], [4.172, 3.707, 2.515], [7.364, 6.078, 9.322], [5.625, 1.225, 2.873], [2.709, 5.861, 1.695], [9.205, 6.124, 6.796], [1.933, 7.966, 10.251], [0.809, 1.351, 6.01], [1.482, 4.349, 4.395], [2.711, 0.449, 1.906], [9.687, 8.068, 9.183], [5.01, 5.204, 10.699], [1.612, 3.257, 1.685], [10.111, 10.857, 9.192], [1.721, 6.699, 7.099], [1.971, 10.668, 10.216], [10.329, 5.223, 9.438], [3.319, 1.527, 4.857], [10.155, 1.013, 0.876], [0.121, 6.039, 1.953], [9.648, 3.71, 1.291], [8.622, 8.959, 5.922], [3.908, 0.204, 8.141], [0.318, 10.667, 3.452], [3.026, 9.656, 4.936], [5.716, 8.485, 5.358], [2.24, 5.149, 9.826], [8.114, 3.684, 6.872], [0.377, 7.514, 4.825], [4.292, 8.556, 9.52], [6.92, 4.303, 1.468]], "Sn": [[8.655, 4.902, 8.375], [7.954, 5.009, 5.2], [1.825, 8.325, 5.902], [6.3, 3.471, 10.615], [0.94, 3.902, 8.921], [5.492, 6.885, 9.549], [3.34, 9.479, 0.22], [8.11, 8.113, 10.406], [6.657, 10.855, 1.682]], "Zn": [[2.194, 0.22, 3.812], [4.093, 1.739, 1.857], [2.553, 6.783, 8.814], [9.983, 6.982, 3.308], [7.022, 9.15, 6.882], [4.941, 6.901, 6.124], [9.763, 5.425, 0.433], [4.36, 0.493, 6.224], [1.433, 7.272, 1.169], [10.6, 1.023, 7.582], [9.739, 8.095, 7.179]]}}, "run_times": ["r²SCAN response to a field in our DFT code, 4 runs (101 to 104 atoms): 33 to 38 s each on one H100."]}